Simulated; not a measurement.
{"formula": "K4Er(P3O9)2Cl·3H2O", "space_group": "P6_3/m", "property": "effective masses", "method": {"name": "r²SCAN without spin–orbit coupling or phonons, as the bare bands' conductivity masses, averaged over each edge's carriers at 300 K", "program": "Our DFT code and BoltzTraP2 26.3.1"}, "notes": ["A carrier's mass is the harmonic mean over directions.", "The distance to the next band is the least at one k-point, among the states within 0.1 eV of the edge.", "Real 4f levels, which are left out, can lie within the gap, and then take the place of a band edge.", "Values are capped at 50 mₑ. A heavier mass is only rough, and the interpolation's noise can make it far too light.", "The remaining notes are on the crystal's structure and ground state.", "Er is calculated as trivalent, with its 4f electrons held in the core, so their moment and levels are left out. Its PAW file is pslibrary's, regenerated with an added f projector that was set by agreement with VASP.", "The gap in r²SCAN is usually too narrow, but the 4f levels that are left out, above all Pr's and Tb's, can really lie inside a wide gap, and make the real one narrower still."], "caution": "Some of these results are doubtful; see the notes after them.", "values": {"electron_mass_mₑ": 0.55, "electron_masses_by_direction_mₑ": {"in the ab plane": 0.54, "along c": 0.57}, "electron_density_of_states_mass_mₑ": 0.54, "effective_density_of_conduction_states_at_300_K_per_cm3": 1e+19, "conduction_bottom_at": "Γ", "distance_to_the_next_conduction_band_eV": 0.77, "hole_mass_mₑ": 4.2, "hole_masses_by_direction_mₑ": {"in the ab plane": "over 50", "along c": 1.4}, "hole_density_of_states_mass_mₑ": 8.8, "effective_density_of_valence_states_at_300_K_per_cm3": 6.6e+20, "valence_top_at": "K", "distance_to_the_next_valence_band_eV": 0.02}, "structure": {"cell": {"a": 9.869, "c": 12.129}, "sites": [["K", "2b", 0, 0, 0], ["K", "6h", 0.3273, 0.0506, 0.25], ["Er", "2c", "1/3", "2/3", 0.25], ["H", "12i", 0.0233, 0.6343, 0.1857], ["P", "12i", 0.197, 0.481, 0.5086], ["O", "6h", 0.0554, 0.5978, 0.25], ["O", "12i", 0.0954, 0.3406, 0.5748], ["O", "12i", 0.1713, 0.6237, 0.5493], ["O", "12i", 0.1922, 0.4771, 0.1145], ["Cl", "2a", 0, 0, 0.25]], "relaxed_in": "r²SCAN", "starting_structure": "a calculated one from the Materials Project"}, "ground_state": {"method": "r²SCAN", "program": "our DFT code", "energy_above_hull_meV_per_atom": 23, "magnetic_order_without_4f_moments": "none"}, "notes_on_the_results": {"notes": ["The valence band comes within 0.02 eV of its top at Γ too.", "Holes, whose edge lies at K: over 1300 mₑ in the ab plane and 1.41 along c, with a harmonic mean of 4.22. Their band comes within 0.02 eV of that edge at Γ, where the gap counts as direct. Their density-of-states mass, with all bands and valleys, is 8.83 mₑ. At the edge's own wavevector, the next band lies 0.12 eV lower. Among the states within 0.1 eV of the edge, that vertical distance falls to about 0.02 eV."], "on_the_method": {"known_error": "We have no test on bands as narrow as its holes', whose masses depend strongly on the functional, and whose real carriers often hop as small polarons."}}, "run_times": {"this_property": ["Our DFT code, r²SCAN single point with band energies, 6 runs (78 atoms, 18 k-points): from 15 s (bands at 1 k-point) to 3.2 min (bands at 320 k-points) on 16 vCPUs (AMD EPYC), summing to 12 min.", "BoltzTraP2, band interpolation and Boltzmann transport (78 atoms, 8 bands, 236 irreducible k-points): 3 s on 4 vCPUs (AMD EPYC).", "Together these used 3.1 vCPU-hours."]}}